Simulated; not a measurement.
{"fragment": "Ni(CH3C(CH2)CH3)(tmeda)Cl", "formula": "NiC10H24N2Cl", "abbreviations": {"tmeda": "tetramethylethylenediamine, C6H16N2"}, "face": "NiAl(110)", "about": "Part of a network of reactions for the thermal atomic layer deposition of NiAl on itself. The slab was cut from the crystal at rev-vdW-DF2's lattice (a = 2.881 Å), and is 6.2 Å thick, with its lowest 50% of atoms held and Al and Ni outermost. In rev-vdW-DF2 it had the lowest surface energy of 8 endings of 5 low-index faces that aren't polar, each in its smallest cell, at chemical potentials midway between those of the film's equilibria with its two neighbouring solids. In rev-vdW-DF2's tests of this slab with Cl, CO and an adatom, a finer k-mesh than the energies' moved an energy of adsorption by up to 0.02 eV (1.2%), a wider cell (where the site was the same) by 0.01 eV (1.1%), and more held layers by 0.04 eV (2.9%), where the percentages are of those energies' mean size.", "method": "Plane-wave PAW DFT. rev-vdW-DF2 made the structures and vibrations, from starts that learned potentials proposed, and r²SCAN+rVV10, optB88-vdW and RPBE are single points on those structures. optB88-vdW is close kin to rev-vdW-DF2, so their agreement shows little, and RPBE has no dispersion, so it binds large fragments too weakly. A star marks what is adsorbed. Each fragment is alone in its cell on a clean face, where a film that grows is crowded and rough. Energies are electronic, with no zero-point energy unless they say so. The slab is Al56Ni56, with its lowest 56 atoms held, in a cell of 1.64 nm² by 27.5 Å, with a dipole correction. Its k-mesh is 2×2 shifted for structures and 3×3 for energies, which are extrapolated from a Gaussian smearing of 0.2 eV. Each energy had a search for lower electronic states. rev-vdW-DF2's also tested for a magnet, and the other methods have spin only where it found one. Free molecules and solids were relaxed in rev-vdW-DF2 too, in cells and meshes of their own, and each method has one cutoff for them and the slab. Atoms count as bonded within 1.22 times the sum of their covalent radii plus 0.1 Å, and hollows of different stacking aren't told apart. Wavenumbers are with the slab held still, so by the reduced mass the stretch of a bond to one of its atoms is too low, by up to about half where that atom is much the lighter.", "search": "The learned potential PET-MAD relaxed 112 starts, which were made by docking it at random sites. It then tried 96 changes to the lowest. Another learned potential relaxed 144 more starts. DFT relaxed 4 of the proposed structures.", "known_errors": ["Against 9 binding energies of H, O and small molecules on Ru, Rh and Ir, derived from measurements, the mean absolute error was 0.33 eV (29% of the mean size) in rev-vdW-DF2, 0.49 (43%) in r²SCAN+rVV10, 0.33 (29%) in optB88-vdW and 0.29 (25%) in RPBE. In rev-vdW-DF2, all of them were too strong. RPBE's error is mostly that of NH₃ and two alkanes, which it binds too weakly or not at all. In rev-vdW-DF2, 7 differences between them of over 0.2 eV (0.61 on average) were 25% off, and 100% had the right sign. So rev-vdW-DF2 missed our pass mark (0.2 eV and 25%, with differences under 50% off and 85% right in sign). Trends between faces are barely tested. No measured case had a halogen, a precursor or a large ligand, or was on Mo or a compound.", "In all 26 whole reactions that were checked against tabulated enthalpies (of metal halides, carbonyls and RuO₄), all four methods put the way from the gaseous precursor to the film too far uphill, by a mean 1.6 to 1.9 eV a molecule (47% to 57% of the mean size). Their spread doesn't show this error, and how it's shared among the steps is unknown.", "A random 75 early fragments were searched again, about three times as hard and from another seed. In rev-vdW-DF2 that found a state over 0.1 eV lower (3% of a mean formation energy) in 6 of them, by at most 0.8 eV. The larger ones among them had had about 50 to 65 starts on PET-MAD, where later ones have 112."], "first_starts_that_became_something_else_on_PET-MAD": {"Ni(CH3C(CH2)CH3)(tmeda)* + Cl*": 37, "Ni(tmeda)* + CH3C(CH2)CH3* + Cl*": 5, "Ni(CH3N(CH3)CH2CH2)(CH3C(CH2)CH3)(N(CH3)2)Cl*": 1, "Ni(tmeda)Cl* + CH3C(CH2)CH3*": 1, "others": 2}, "formation_energy_eV": {"reaction": "Ni(solid) + 10 CH4(g) + 2 NH3(g) + HCl(g) → Ni(CH3C(CH2)CH3)(tmeda)Cl* + 11.5 H2(g)", "rev-vdW-DF2": 7.46, "r²SCAN+rVV10": 8.03, "optB88-vdW": 7.04, "RPBE": 11.05, "range": "4.01 eV, 48% of their mean size (0.99 eV without RPBE)", "signs": "agree"}, "in_rev-vdW-DF2": {"bonded": "Cl to 1 Al", "bonds_to_the_slab_Å": {"Cl38–Al(s)": [2.37]}, "own_bonds_Å": {"Ni1–C2": 1.98, "Ni1–C5": 2.04, "C2–C5": 1.41, "C5–C6": 1.51, "C5–C10": 1.51, "Ni1–N18": 2.11, "C14–N18": 1.48, "N18–C19": 1.47, "N18–C23": 1.49, "C23–C26": 1.52, "Ni1–N29": 2.13, "C26–N29": 1.49, "N29–C30": 1.48, "N29–C34": 1.47, "Ni1–Cl38": 2.32}, "bader_charge_e": -0.1, "bader_charges_e": {"Ni1": 0.68, "C2": -0.15, "C5": -0.08, "C6": 0.03, "C10": 0.03, "C14": 0.29, "N18": -0.93, "C19": 0.31, "C23": 0.29, "C26": 0.31, "N29": -0.94, "C30": 0.28, "C34": 0.32, "Cl38": -0.76}, "work_function_eV": {"clean": 4.87, "with_it": 3.47}, "moment_of_the_cell_μB": 0.92, "largest_move_of_a_slab_atom_Å": 0.19, "poses_and_their_eV_above_it_on_the_structures_mesh": [["Cl to 1 Al", 0.0], ["Cl to 1 Al", 0.04], ["Cl to 1 Al", 0.07]], "structure_Å": "Ni1 0.00 0.00 4.67; C2 0.74 -0.30 6.48; H3 0.23 -1.15 6.94; H4 0.74 0.61 7.09; C5 1.77 -0.53 5.54; C6 2.12 -1.95 5.15; H7 2.50 -2.00 4.12; H8 2.93 -2.32 5.82; H9 1.27 -2.63 5.24; C10 2.89 0.46 5.33; H11 2.63 1.47 5.69; H12 3.17 0.53 4.26; H13 3.79 0.13 5.88; C14 0.68 2.67 3.46; H15 0.64 2.13 2.50; H16 0.44 3.73 3.27; H17 1.70 2.60 3.86; N18 -0.28 2.07 4.41; C19 -0.22 2.83 5.67; H20 -0.51 3.88 5.51; H21 0.81 2.80 6.06; H22 -0.88 2.38 6.42; C23 -1.64 2.14 3.82; H24 -1.57 1.76 2.78; H25 -2.00 3.18 3.76; C26 -2.61 1.28 4.61; H27 -3.62 1.34 4.17; H28 -2.68 1.64 5.65; N29 -2.13 -0.13 4.64; C30 -2.61 -0.84 3.45; H31 -2.17 -1.85 3.41; H32 -2.31 -0.31 2.53; H33 -3.71 -0.93 3.46; C34 -2.63 -0.82 5.84; H35 -2.26 -1.85 5.85; H36 -2.26 -0.31 6.75; H37 -3.74 -0.84 5.86; Cl38 0.58 -0.68 2.53; Al(s) 0.33 -0.41 0.19"}, "run_times": ["a search for a fragment's poses with the learned potential PET-MAD (150 atoms): 2,849 s on 16 vCPUs (Intel Xeon).", "relaxations with a learned potential, and not DFT (150 atoms): 60 s on one shared H100.", "rev-vdW-DF2 relaxation of a slab, 5 runs (112 to 150 atoms): 39 to 1,000 s each on 16 vCPUs (AMD EPYC, Intel Xeon).", "rev-vdW-DF2 single point on a slab, with a search for lower electronic states, 2 runs (112 atoms): 33 to 406 s each on 16 vCPUs (AMD EPYC).", "r²SCAN+rVV10 single point on a slab, with a search for lower electronic states (112 atoms): 213 s on 16 vCPUs (AMD EPYC).", "optB88-vdW single point on a slab, with a search for lower electronic states (112 atoms): 73 s on 16 vCPUs (AMD EPYC).", "RPBE single point on a slab, with a search for lower electronic states (112 atoms): 48 s on 16 vCPUs (AMD EPYC).", "rev-vdW-DF2 single point on a slab, with a search for lower electronic states (150 atoms): 729 s on 32 vCPUs (Intel Xeon).", "rev-vdW-DF2 force constants of an adsorbate by finite differences in the DFT code, 7 runs (150 atoms): 1,355 to 10,568 s each on 16 vCPUs (AMD EPYC, Intel Xeon).", "r²SCAN+rVV10 single point on a slab, with a search for lower electronic states (150 atoms): 2,211 s on 32 vCPUs (Intel Xeon).", "optB88-vdW single point on a slab, with a search for lower electronic states (150 atoms): 340 s on 32 vCPUs (Intel Xeon).", "RPBE single point on a slab, with a search for lower electronic states (150 atoms): 362 s on 32 vCPUs (Intel Xeon)."]}